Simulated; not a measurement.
{"formula": "Ga2GeO5", "space_group": "Cmcm", "property": "vacancy", "of": {"defect": "Ge vacancy", "charge": 0}, "method": {"name": "r²SCAN supercell, relaxed in a fixed cell", "program": "dft", "known_error": "In 25 pure metals the vacancy's energy was 0.3 eV from the measured one on average and up to 1.1 eV off, and five vacancies other than O's in compounds with a gap were 0.2 to 1.1 eV too low; no alloy or metallic compound was checked, and of magnetic compounds only two oxides, whose O vacancies were 0.3 and 0.9 eV too high."}, "notes": ["It is in a supercell of 96 atoms that repeats every 10.4 Å.", "In the compound the chemical potential of Ge is at most its element's, and wherever it is lower, the vacancy costs less by as much.", "Only the neutral defect was calculated, though in a crystal with a gap a charged one may cost less.", "The remaining notes are on the crystal's structure and ground state.", "The gap in r²SCAN is typically 20 to 30% too narrow, by our tests."], "caution": "Some of these results are doubtful; see the notes after them.", "structure": {"cell": {"a": 3.65, "b": 9.767, "c": 9.594}, "sites": [["Ga", "8f", 0, 0.133, 0.0678], ["Ge", "4c", 0, 0.8149, 0.25], ["O", "4c", 0, 0.2566, 0.25], ["O", "8f", 0, 0.0549, 0.6157], ["O", "8f", 0, 0.3112, 0.589]], "relaxed_in": "r²SCAN", "starting_structure": "a calculated one from the Alexandria database"}, "values": {"formation_energy_with_its_atom_put_in_its_element_eV": 8.13, "the_same_with_no_atom_moved_eV": 12.88, "element_as": "Ge (space group Fd-3m)", "change_of_net_moment_muB": 2.0}, "ground_state": {"method": "r²SCAN", "program": "dft", "energy_above_hull_meV_per_atom": 56, "magnetic_order": "none"}, "notes_on_the_results": {"notes": ["Those differ slightly, which adds to the error of any difference between the runs, and can by itself fail a check.", "Relaxing moves the nearest atoms: 6 O by between 0.32 Å inwards and 0.22 Å outwards. The distances that shorten by 0.4 Å or more, to under 3.6 Å, are 1 O–O from 2.58 to 1.21 Å, 2 Ga–O from 2.30 to 1.89 Å and 6 O–O from 4.11 to 3.55 Å.", "The crystal's gap in r²SCAN is 3.45 eV, and the vacancy leaves 1.0 empty states in it, about 1.2 eV above the valence band, and 1.0 empty states in it, about 1.6 eV above the valence band. Its filled levels lie up to about 0.2 eV above the valence band.", "Many real oxides, nitrides and halides trap a hole on one or two anions beside a cation's vacancy, and a functional without exact exchange tends to spread it. So such a vacancy's empty levels may lie much deeper in the gap, and nothing here shows that it is a shallow acceptor.", "A learned potential (PET-OMat) gave DFT its first guess, and found no other low minimum by pushing the atoms around this vacancy. From the undistorted crystal, DFT reached the same energy. Nine further starting structures for DFT had a new bond or two between the vacancy's anions, or one anion moved into the empty site. Those gave no clearly lower form. Also relaxed: the same site from a starting structure with an anion in the empty site, 0.82 eV higher (its largest move is O's 2.02 Å, its shortest new contact is O–O at 1.43 Å and its highest filled level lies about 1.0 eV above the valence band); the same site from a starting structure with bonded anions, 0.95 eV higher (its largest move is O's 1.60 Å, its shortest new contact is O–O at 1.42 Å and its highest filled level lies about 0.9 eV above the valence band); the same site from a starting structure with bonded anions, 1.85 eV higher (its largest move is O's 1.18 Å, its shortest new contact is O–O at 1.46 Å and its highest filled level lies about 1.4 eV above the valence band); the same site from a starting structure with bonded anions, 2.14 eV higher; the same site from a starting structure with an anion in the empty site, 2.64 eV higher; the same site from a starting structure with bonded anions, 3.74 eV higher; the same site from a starting structure with bonded anions, 5.01 eV higher."]}, "run_times": {"this_property": ["The learned potential PET-OMat, relaxations of a supercell with a vacancy (95 atoms, 1 defect position): 2.1 min on 16 vCPUs (AMD EPYC).", "r²SCAN relaxation in a fixed cell, 16 runs (6 k-points): from 32 s (96 atoms, 6 steps) to 2.6 min (95 atoms, 29 steps) on 16 vCPUs (AMD EPYC), summing to 22 min.", "r²SCAN single point, 28 runs (95 atoms, spin-polarised): from 22 s to 2.2 min (both of those: 6 k-points) on 16 vCPUs (AMD EPYC), summing to 23 min.", "r²SCAN single point, 2 runs (16 atoms): 6 s (36 k-points) and 13 s (120 k-points) on 4 vCPUs (AMD EPYC).", "r²SCAN single point, 2 runs (95 atoms, 6 k-points, spin-polarised): 5.3 to 6.2 min each on 16 vCPUs (AMD EPYC).", "Together these used 16 vCPU-hours.", "Its runs, timed or not, include those on the perfect crystal, but not any shared ones behind its element's energy."]}}